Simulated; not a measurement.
{"formula": "In4(P2S6)3", "space_group": "P2_1/c", "property": "relaxed structure and ground state", "method": {"name": "rVV10", "program": "VASP 6.6.1", "in_general": "The crystal is relaxed with density functional theory in VASP, a plane-wave PAW code, using rVV10, a nonlocal van der Waals functional, with spin. DFT starts from a learned potential's guess (PET-MAD or PET-OMat) where that lies near the starting structure, and from the starting structure too where the guess goes far. A few collinear magnetic orders are tried wherever a moment survives, and the relaxation keeps the starting symmetry unless such an order lowers it. All this is at 0 K, for perfectly ordered crystals, without zero-point energy, spin–orbit coupling or a Hubbard U. VASP gives the energies, forces and stresses, and our own optimiser moves the atoms and the cell, with the stress corrected for the finite cutoff."}, "notes": ["Its formula, as written here, counts as 2 formula units."], "structure": {"cell": {"a": 6.852, "b": 10.675, "c": 18.485, "beta": 107.73}, "sites": [["In", "4e", 0.0018, 0.1502, 0.3237], ["In", "4e", 0.0011, 0.1799, 0.0124], ["P", "4e", 0.1722, 0.0098, 0.8531], ["P", "4e", 0.1755, 0.5133, 0.6864], ["P", "4e", 0.1744, 0.0026, 0.5163], ["S", "4e", 0.2517, 0.506, 0.5846], ["S", "4e", 0.2504, 0.5128, 0.9187], ["S", "4e", 0.2535, 0.1736, 0.9168], ["S", "4e", 0.2548, 0.0216, 0.7566], ["S", "4e", 0.2581, 0.6584, 0.0822], ["S", "4e", 0.2641, 0.6526, 0.4122], ["S", "4e", 0.2649, 0.6731, 0.7473], ["S", "4e", 0.2666, 0.149, 0.2447], ["S", "4e", 0.268, 0.1543, 0.586]], "relaxed_in": "rVV10", "starting_structure": "a measured one from the Crystallography Open Database", "before_relaxation": {"space_group": "P2_1/c", "cell": {"a": 6.842, "b": 10.528, "c": 18.266, "beta": 107.67}, "sites": [["In", "4e", 0.0017, 0.1505, 0.3237], ["In", "4e", 0.0024, 0.1801, 0.012], ["P", "4e", 0.1702, 0.008, 0.8538], ["P", "4e", 0.1697, 0.5129, 0.6851], ["P", "4e", 0.1706, 0.0023, 0.5161], ["S", "4e", 0.2454, 0.5045, 0.5837], ["S", "4e", 0.2462, 0.5104, 0.918], ["S", "4e", 0.2476, 0.1735, 0.9162], ["S", "4e", 0.2523, 0.0173, 0.7567], ["S", "4e", 0.2518, 0.6574, 0.0814], ["S", "4e", 0.259, 0.6532, 0.4138], ["S", "4e", 0.2588, 0.674, 0.7457], ["S", "4e", 0.261, 0.149, 0.2445], ["S", "4e", 0.2622, 0.155, 0.5847]]}}, "values": {"volume_Å3_per_atom": 23.0, "density_g_per_cm3": 3.15, "formation_energy_eV_per_atom": -0.378, "band_gap_eV": 1.22, "least_direct_gap_eV": 1.3, "magnetic_order": "none"}, "measured": ["Measured at an unlisted temperature: a = 6.842 Å, b = 10.528 Å, c = 18.266 Å and β = 107.67° (Diehl and Carpentier, Acta Crystallographica B 34, 1097, 1978; COD 2106499). The relaxed volume is 2.7% larger. In the measured cell, the relaxed fractional coordinates put every atom within 0.06 Å of its measured place."], "notes_on_the_results": {"notes": ["Relaxed In₄(P₂S₆)₃ (its formula unit is taken as In₂P₃S₉): space group P2_1/c, 56 atoms in the primitive cell, 23.00 Å³ per atom, 3.15 g/cm³", "Neighbours: In1 and In2 have 6 S at 2.61 to 2.84 Å [InS₆ octahedron, angles 79 to 107°]. P1, P2 and P3 have 3 S at 2.03 to 2.10 Å and 1 P at 2.27 to 2.28 Å. S1, S3 and S5 have 1 P at 2.08 to 2.10 Å and 2 In at 2.70 to 2.84 Å. S2, S4, S6, S7, S8 and S9 have 1 P at 2.03 to 2.05 Å and 1 In at 2.61 to 2.68 Å (P–S–In 98 to 106°). The shortest In–In distance is 3.87 Å.", "The strongest bonds, judged by their lengths, form layers, and the shortest contact between those is S–S at 3.65 Å.", "Formation energy: −0.378 eV per atom, from fcc In (space group Fm-3m, not its usual form), black P (space group Cmce; measured enthalpies usually start from red P or else from white P, which lies higher) and orthorhombic S₈ (space group Fddd).", "Magnetism: no moments survive from a start with parallel spins.", "Band gap (rVV10): 1.22 eV, indirect, from the zone-boundary point k = (0.5, 0, 0) to Γ. The least direct gap is 1.30 eV, at Γ. Here k is in the reciprocal axes of the conventional cell."]}, "run_times": {"this_calculation": ["The learned potential PET-MAD, first guess at the structure, which DFT may not use (56 atoms): 12 s on 4 vCPUs (Intel Xeon).", "VASP, rVV10 single point (56 atoms, 4 k-points, spin-polarised, light settings): 4.8 min on 32 vCPUs (AMD EPYC).", "The learned potential PET-OMat, finite-difference Hessian to precondition DFT's relaxation, 2 runs (56 atoms): 28 to 30 s each on 4 vCPUs (AMD EPYC).", "VASP, rVV10 relaxation, 2 runs (56 atoms): 19 min (4 k-points, 8 steps) and 20 min (20 k-points, 3 steps) on 32 vCPUs (AMD EPYC).", "VASP, rVV10 single point with band energies (56 atoms, 12 k-points, bands at 49 k-points): 36 min on 32 vCPUs (AMD EPYC).", "Together these used 42 vCPU-hours."]}}